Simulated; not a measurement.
{"formula": "K3PaSn2S6", "space_group": "C2/m", "property": "point defect", "of": {"defect": "Sn on Pa's site"}, "method": {"name": "r²SCAN+rVV10 supercell at one k-point, searched from several starting structures in PBEsol, corrected for its size, and set against HSE06's band edges", "program": "VASP 6.6.1, with our DFT code for the band edges and the permittivity, and pydefect 0.10.1 for the correction"}, "notes": ["Charges from +1 to −1 were calculated, in a supercell of 48 atoms whose images lie 11.2 Å apart. There, at one mean-value k-point, away from Γ, VASP relaxed nine defect structures with PBEsol, and then, with r²SCAN+rVV10, the best at each charge that the defect held. A relaxation stops, often at its first step in the second functional, once it is predicted to gain under 4 meV more in the first or 8 meV in the second, and that gain is counted. One that runs out of steps may have up to 50 meV left. The size correction (after Kumagai and Oba) uses a static permittivity of 7 to 42 by axis.", "Only the nearest neighbours are listed, so longer bonds may be left out.", "The remaining notes are on the crystal's structure and ground state.", "Few compounds of Pa have been made, so a missing competing phase is likelier than usual.", "The gap in r²SCAN+rVV10 is typically 20 to 30% too narrow, by our tests.", "With spin–orbit coupling a gap in r²SCAN+rVV10 is usually too narrow, so it needn't be nearer the real one than the gap without."], "caution": "Some of these results are doubtful; see the notes after them.", "values": {"host_band_gap_eV": 2.06, "stable_charges": null, "transition_levels": [{"charges": "0/-1", "above_valence_band_eV": 0.02, "below_conduction_band_eV": 2.04, "kind": "shallow acceptor"}], "formation_energy_with_fermi_level_at_valence_band_top_eV": {"+1": 2.11, "0": 1.6, "-1": 1.62}, "formation_energy_with_fermi_level_in_mid_gap_eV": 0.59, "growth_for_these_energies": {"favours_the_defect": "most", "chemical_potentials_from_elements_at_0_K_eV": {"Sn": -0.19, "Pa": -4.83}, "in_equilibrium_with": ["solid SnS from the Materials Project", "solid K₂SnS₃ from the Materials Project"]}, "opposite_growth": {"chemical_potentials_from_elements_at_0_K_eV": {"Sn": 0.0, "Pa": -3.94}, "in_equilibrium_with": ["elemental Sn", "solid K₃PaS₄ (structure by analogy)", "solid KPa₂S₅ (structure by analogy)"], "adds_to_formation_energy_eV": 0.7}}, "structure": {"cell": {"a": 7.24, "b": 12.52, "c": 7.479, "beta": 108.74}, "sites": [["K", "2a", 0, 0, 0], ["K", "4g", 0, 0.3246, 0], ["Pa", "2d", 0, 0.5, 0.5], ["Sn", "4h", 0, 0.1653, 0.5], ["S", "4i", 0.2609, 0, 0.7071], ["S", "8j", 0.2228, 0.3454, 0.7049]], "relaxed_in": "r²SCAN+rVV10", "starting_structure": "a calculated one from the Alexandria database"}, "ground_state": {"method": "r²SCAN+rVV10", "program": "our DFT code", "energy_above_hull_meV_per_atom": 0, "magnetic_order": "none"}, "notes_on_the_results": {"notes": ["Aligned by the mean electrostatic potential, HSE06's valence-band top lies 0.19 eV below r²SCAN+rVV10's, and its conduction-band bottom 0.59 eV above r²SCAN+rVV10's, whose gap is 1.28 eV with the supercell's settings. These values leave out spin–orbit coupling, which narrows the ground state's gap by 0.16 eV. Unless it is said below, a deep level stays put while those edges move, so its depth changes by that edge's shift.", "The level (0/−1) is shallow: no deeper state of its hole was found by a search that began in PBEsol, and a hydrogen-like model with a calculated band mass of 0.9 free-electron masses binds it by roughly 0.023 eV. No positive state was found to be stable in the gap (though the crossing (+1/−1) lies only 0.25 eV inside the valence band).", "At a charge of −1, it has 6 S at 2.61 Å, where Pa had 6 S at 2.67 Å.", "At a charge of +1 it or the atoms near it can rearrange, but the best such structure that was found misses being stable by 0.52 eV where it comes nearest: it has 6 S at 2.44 to 2.73 Å, where Pa had 6 S at 2.67 Å, and lies 0.5 Å off the site, and one S atom has moved 0.9 Å off its site, and two S have formed a bond of 2.11 Å.", "Much of the conduction-band bottom lies on Pa, whose 5f levels r²SCAN+rVV10 misplaces, so the defect's levels are less sure than usual.", "A separate search, for the crystal's doping limits, found this defect lower, with a formation energy at the valence-band top of 2.78 eV at a charge of −2 and 3.68 eV at −3. So which charges are stable isn't settled, nor is any level or energy that this undercuts.", "These numbers aren't settled, and are only for information. The charges that came out stable are 0 and −1.", "With the Fermi level less than 0.44 eV below the conduction-band bottom its energy is below zero, so it would form until it had pushed the Fermi level back."], "on_the_method": {"known_error": "This sort of defect wasn't checked systematically, but donors' levels deeper than 0.1 eV were 0.4 eV from measured ones on average, and anion vacancies' 0.6 eV; formation energies were 0.5 eV off for Schottky and Frenkel pairs, nearly all in halides, and a like calculation of neutral oxygen vacancies was 0.8 eV off."}}, "run_times": {"this_property": ["Our DFT code, r²SCAN single point, 2 runs (12 atoms): 7 s (30 k-points) and 18 s (5×5×5 k-mesh) on 4 vCPUs (AMD EPYC).", "Our DFT code, r²SCAN single point with band energies, 2 runs (12 atoms, 30 k-points): 7 s (bands at 56 k-points) and 9 s (bands at 77 k-points) on 16 vCPUs (AMD EPYC).", "Our DFT code, r²SCAN single point with band energies (12 atoms, 63 k-points, bands at 4 k-points): 15 s on 4 vCPUs (AMD EPYC).", "Our DFT code, HSE06 single point with band energies (12 atoms, 60 k-points, bands at 4 k-points): 3.3 min on 16 vCPUs (Intel Xeon).", "Our DFT code, r²SCAN DFPT Γ-point phonons, permittivity and Born charges with their ground state (12 atoms, 84 k-points, 128-point k-mesh for the field's response in a reduced basis, 1,152-point k-mesh for the sum of the electric susceptibility): 14 min on 16 vCPUs (AMD EPYC).", "pydefect, finite-size charge corrections, 11 runs: 2 to 3 s each on 4 vCPUs (AMD EPYC), summing to 23 s.", "Its runs, timed or not, include those on the perfect crystal, and any on an element, but not those behind its hull of competing phases."]}}